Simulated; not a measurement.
{"formula": "Ca6PdAg2", "space_group": "Immm", "property": "electric field gradients and quadrupole couplings", "method": {"name": "r²SCAN", "program": "our DFT code", "known_error": "In our tests on 74 crystals, 83 quadrupole couplings of various elements lay typically 10% from the measured ones, and within 25% four times in five, though small ones can be far off."}, "notes": ["The gradients are for atoms at rest. Vzz is the tensor's principal value of largest size. A coupling is the size of eQVzz/h, for the isotope's tabulated quadrupole moment Q (Stone, IAEA, INDC(NDS)-0833, 2021). A site's number counts its element's sites in the structure's order."], "caution": "Some of these results are doubtful; see the notes after them.", "structure": {"cell": {"a": 9.993, "b": 10.186, "c": 10.604}, "sites": [["Ca", "8l", 0, 0.1825, 0.2611], ["Ca", "8m", 0.3059, 0, 0.3384], ["Ca", "8n", 0.2637, 0.1692, 0], ["Pd", "2a", 0, 0, 0], ["Pd", "2c", 0.5, 0.5, 0], ["Ag", "4g", 0, 0.3191, 0], ["Ag", "4j", 0.5, 0, 0.1274]], "relaxed_in": "r²SCAN", "starting_structure": "a calculated one from the Alexandria database"}, "values": {"sites": {"Ca1": {"Vzz_1e21_V_per_m2": 1.64, "asymmetry": 0.47, "Vzz_axis": "along a", "isotope": "43Ca", "quadrupole_coupling_size_MHz": 1.61, "highest_NQR_line_MHz": 0.338}, "Ca2": {"Vzz_1e21_V_per_m2": -1.05, "asymmetry": 0.83, "Vzz_axis": "at 16° to its shortest bond (to Ag)", "isotope": "43Ca", "quadrupole_coupling_size_MHz": 1.03, "highest_NQR_line_MHz": 0.206}, "Ca3": {"Vzz_1e21_V_per_m2": -1.79, "asymmetry": 0.17, "Vzz_axis": "towards a neighbouring Ag", "isotope": "43Ca", "quadrupole_coupling_size_MHz": 1.77, "highest_NQR_line_MHz": 0.378}, "Pd1": {"Vzz_1e21_V_per_m2": 4.83, "asymmetry": 0.05, "isotope": "105Pd", "quadrupole_coupling_size_MHz": 77.1, "highest_NQR_line_MHz": 23.1}, "Pd2": {"Vzz_1e21_V_per_m2": 6.75, "asymmetry": 0.97, "isotope": "105Pd", "quadrupole_coupling_size_MHz": 108, "highest_NQR_line_MHz": 28.6}, "Ag1": {"Vzz_1e21_V_per_m2": -3.85, "asymmetry": 0.52}, "Ag2": {"Vzz_1e21_V_per_m2": 3.2, "asymmetry": 0.37}}}, "ground_state": {"method": "r²SCAN", "program": "our DFT code", "energy_above_hull_meV_per_atom": 87, "magnetic_order": "none"}, "notes_on_the_results": {"notes": ["The gradient at Pd1 and Pd2 is what is left of large parts that cancel. In our repeats of gradients over 0.3 × 10²¹ V/m² that passed our other checks, our DFT code's and VASP's sizes differed by over a quarter at 3 of 36 sites of Pd and 12 of 55 of Pt.", "At Pd1, Pd2, Ag1 and Ag2, a coarser mesh of k-points may change the gradient by up to a quarter, or by 0.04 × 10²¹ V/m² where it is small.", "Where the asymmetry is near 1, Vzz's sign and axis say little."]}, "run_times": {"this_property": ["Our DFT code, r²SCAN single point with electric field gradients, 2 runs (18 atoms): 22 s (192 k-points) and 45 s (7×7×7 k-mesh) on 16 vCPUs (Intel Xeon)."]}}